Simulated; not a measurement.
{"formula": "DyGa3", "space_group": "P6_3/mmc", "property": "electric field gradients and quadrupole couplings", "method": {"name": "r²SCAN", "program": "our DFT code", "known_error": "In our tests on 74 crystals, 83 quadrupole couplings of various elements lay typically 10% from the measured ones, and within 25% four times in five, though small ones can be far off."}, "notes": ["The gradients are for atoms at rest. Vzz is the tensor's principal value of largest size. A coupling is the size of eQVzz/h, for the isotope's tabulated quadrupole moment Q (Stone, IAEA, INDC(NDS)-0833, 2021). A site's number counts its element's sites in the structure's order.", "In our tests on five metals of lanthanides with 4f in the core, each relaxed in both codes, our DFT code's and VASP's gradients at atoms other than the lanthanide and Pt differed by up to a quarter, and small ones and their asymmetries by more.", "Any hyperfine field from the 4f moments of Dy is left out.", "The remaining notes are on the crystal's structure and ground state.", "Dy is calculated as trivalent, with its 4f electrons held in the core, so their moment and levels are left out. Its PAW file is pslibrary's, regenerated with an added f projector that was set by agreement with VASP."], "caution": "Some of these results are doubtful; see the notes after them.", "values": {"sites": {"Dy1": {"Vzz_1e21_V_per_m2": null}, "Dy2": {"Vzz_1e21_V_per_m2": null}, "Dy3": {"Vzz_1e21_V_per_m2": null}, "Ga1": {"Vzz_1e21_V_per_m2": 2.75, "asymmetry": 0.04, "Vzz_axis": "along c", "isotope": "69Ga", "quadrupole_coupling_size_MHz": 11.4, "highest_NQR_line_MHz": 5.69}, "Ga2": {"Vzz_1e21_V_per_m2": 3.33, "asymmetry": 0.85, "Vzz_axis": "along c", "isotope": "69Ga", "quadrupole_coupling_size_MHz": 13.8, "highest_NQR_line_MHz": 7.68}, "Ga3": {"Vzz_1e21_V_per_m2": 6.1, "asymmetry": 0.38, "Vzz_axis": "at 43° to its shortest bond (to Ga)", "isotope": "69Ga", "quadrupole_coupling_size_MHz": 25.2, "highest_NQR_line_MHz": 12.9}}}, "structure": {"cell": {"a": 6.185, "c": 22.806}, "sites": [["Dy", "2b", 0, 0, 0.25], ["Dy", "4f", "1/3", "2/3", 0.0418], ["Dy", "4f", "1/3", "2/3", 0.6497], ["Ga", "6h", 0.4788, 0.9576, 0.25], ["Ga", "12k", 0.142, 0.284, 0.5524], ["Ga", "12k", 0.1745, 0.349, 0.1489]], "relaxed_in": "r²SCAN", "starting_structure": "a calculated one from the Materials Project"}, "ground_state": {"method": "r²SCAN", "program": "our DFT code", "energy_above_hull_meV_per_atom": 6, "magnetic_order_without_4f_moments": "none"}, "notes_on_the_results": {"notes": ["In 10²¹ V/m², Vzz comes out as −7.45 (asymmetry 0.00) at Dy1, −3.84 (asymmetry 0.00) at Dy2 and +4.06 (asymmetry 0.00) at Dy3. That isn't given as a value, since the 4f electrons are frozen as a round shell, which leaves out their own gradient.", "At Ga1, a coarser mesh of k-points changes the gradient by 6%.", "By Löwdin's projections, Ga1's p orbital along the axis of Vzz holds 0.65 electrons, and the two across it 0.71 each on average; Ga2's p orbital along the axis of Vzz holds 0.65 electrons, and the two across it 0.72 each on average; Ga3's p orbital along the axis of Vzz holds 0.58 electrons, and the two across it 0.73 each on average. These counts move charge from anions to cations, so they compare only between sites with like neighbours, and to about 0.03 electron. In our tests an imbalance of under 0.2 electron followed the gradient poorly.", "Where the asymmetry is near 1, Vzz's sign and axis say little.", "The remaining notes are on the crystal's structure and ground state.", "The crystal lies 6 meV per atom above another structure of this formula, one from the Materials Project in space group P6_3/mmc too but with its atoms arranged differently."]}, "run_times": {"this_property": ["Our DFT code, r²SCAN single point with electric field gradients, 2 runs (40 atoms): 30 s (98 k-points) and 67 s (243 k-points) on 16 vCPUs (Intel Xeon).", "Our DFT code, r²SCAN single point (40 atoms, 192 k-points): 95 s on 16 vCPUs (Intel Xeon).", "Together these used 51 vCPU-minutes."]}}